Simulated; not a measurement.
{"formula": "TiAu", "space_group": "Pmma", "property": "electric field gradients and quadrupole couplings", "method": {"name": "r²SCAN", "program": "dft", "known_error": "These runs use the DFT code's usual PAW data, as the ground state did."}, "notes": ["The gradients are for atoms at rest. Vzz is the tensor's principal value of largest size. A coupling is the size of eQVzz/h, for the isotope's tabulated quadrupole moment Q (Stone, IAEA, INDC(NDS)-0833, 2021).", "Spin–orbit coupling is left out, which can move the gradients at and beside Au. In our tests it moved some heavy elements' by next to nothing, and Bi's in Bi₂Se₃ by over half.", "The gradients are those of the magnetic state, whose order, uneven filling of the orbitals or slight distortion can give a site a gradient or an asymmetry that the structure's symmetry forbids. Where it makes a site's atoms differ, the largest is given. An NQR line leaves out the hyperfine field of that order, which would split it.", "The remaining notes are on the crystal's structure and ground state.", "r²SCAN can give a metal moments that are too large, or that the real one lacks, and can choose the wrong order."], "caution": "Some of these results are doubtful; see the notes after them.", "values": {"sites": {"Ti": {"Vzz_1e21_V_per_m2": -1.19, "asymmetry": 0.94, "isotope": "49Ti", "quadrupole_coupling_size_MHz": 7.13, "highest_NQR_line_MHz": 1.38}, "Au": {"Vzz_1e21_V_per_m2": 14.8, "asymmetry": 0.14, "Vzz_axis": "along b (towards a neighbouring Au)", "isotope": "197Au", "quadrupole_coupling_size_MHz": 196, "highest_NQR_line_MHz": 98.5}}}, "structure": {"cell": {"a": 4.604, "b": 2.975, "c": 4.924}, "sites": [["Ti", "2e", 0.25, 0, 0.1806], ["Au", "2f", 0.25, 0.5, 0.6762]], "relaxed_in": "r²SCAN", "starting_structure": "a calculated one from the Materials Project"}, "ground_state": {"method": "r²SCAN", "program": "dft", "energy_above_hull_meV_per_atom": 0, "magnetic_order": "antiferromagnetic"}, "notes_on_the_results": {"notes": ["By Löwdin's projections in the DFT code, Au's d orbitals hold 9.57 electrons, and dxy + dx²−y² − (dxz + dyz)/2 − dz² is −0.04, with z along the axis of Vzz. These counts move charge from anions to cations, so they compare only between sites with like neighbours, and to about 0.03 electron. A positive imbalance makes Vzz more positive, but uneven p orbitals, which aren't counted, often outweigh it.", "The gradient at Au is less sure than the known error says. Those of linear gold(I) were 11 to 38% too small, and those of square-planar gold(III) up to 1.9 mm/s off, most of all where the measured one is near zero.", "At Ti, a coarser mesh of k-points may change the gradient by up to a quarter, or by 0.04 × 10²¹ V/m² where it is small.", "Where the asymmetry is near 1, Vzz's sign and axis say little."]}, "run_times": {"this_property": ["r²SCAN single point with electric field gradients (8 atoms, 2,940 k-points, spin-polarised): 1.9 min on 16 vCPUs (Intel Xeon).", "r²SCAN single point with electric field gradients on a coarser k-mesh as a check (8 atoms, 1,400 k-points, spin-polarised): 31 s on 16 vCPUs (Intel Xeon).", "r²SCAN single point (8 atoms, 1,600 k-points, spin-polarised): 1.7 min on 16 vCPUs (Intel Xeon).", "Together these used 65 vCPU-minutes."]}}